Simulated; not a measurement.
{"formula": "FeCo5Ge3", "space_group": "P6_3/mcm", "property": "Bader charges", "method": {"name": "r²SCAN, with Bader's analysis of the density", "program": "our DFT code", "known_error": "In our tests on over 100 crystals, our DFT code's and VASP's mean charges of an element differed by 0.01 e in the median, and by about 0.3 e at most, in perchlorates, where our DFT code's match a calculation with all the electrons."}, "notes": ["Sites are numbered by element in the order of the structure's list, and are given only where an element's atoms differ by 0.05 e or more.", "A Bader charge is not an oxidation state: in a salt it's usually smaller, and in an alloy it also counts how the atoms share the space.", "Our own script averages the atoms' charges, and gives any maximum of the density on a bond between two like atoms of a non-metal or metalloid to those atoms.", "Electrons between the atoms, as in an electride, count as an atom's unless the density has a maximum there.", "The remaining notes are on the crystal's structure and ground state.", "r²SCAN puts the magnetic metals Cr, Fe and Co too low in energy beside many of their compounds, so one that has been made can seem unstable, most of all where that element is among its competing phases.", "r²SCAN can give a metal moments that are too large, or that the real one lacks, and can choose the wrong order."], "caution": "The crystal's structure or ground state is in some doubt; see the notes after the results.", "structure": {"cell": {"a": 6.984, "c": 4.962}, "sites": [["Fe", "2b", 0, 0, 0], ["Co", "4d", "1/3", "2/3", 0], ["Co", "6g", 0.3132, 0, 0.25], ["Ge", "6g", 0.6461, 0, 0.25]], "relaxed_in": "r²SCAN", "starting_structure": "a calculated one from the Alexandria database"}, "values": {"mean_charges_e": {"Fe": 0.4, "Co": -0.07, "Ge": -0.02}, "charges_of_unlike_sites_e": {"Co1": 0.16, "Co2": -0.22}, "mean_basin_volumes_Å3": {"Fe": 10.4, "Co": 11.0, "Ge": 13.2}}, "ground_state": {"method": "r²SCAN", "program": "our DFT code", "energy_above_hull_meV_per_atom": 145, "magnetic_order": "ferrimagnetic"}, "notes_on_the_results": {"notes": ["The remaining notes are on the crystal's structure and ground state.", "In its magnetic order, a distortion shifts atoms by up to 0.04 Å, which is averaged out in the structure that is given."]}, "run_times": {"this_property": ["Our DFT code, r²SCAN single point with Bader charges (18 atoms, 490 k-points, spin-polarised): 1.8 min on 16 vCPUs (AMD EPYC)."]}}